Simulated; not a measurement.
{"formula": "CrNi6Rh", "space_group": "P-6m2", "property": "magnetic ground state among collinear orders", "method": {"name": "r²SCAN", "program": "dft", "known_error": "On metals of V to Ni other than oxides and halides in our tests, it told rightly whether a magnet has a net moment or is an antiferromagnet in 82 of 96, made strong magnets' net moments 14% too large on average, and gave moments to 13 of 22 that have no magnetic order. Its competing phases and elements may have used any of our builds. Put on one zero, their energies agreed within 0.13 meV per atom in nine of ten, but about one magnetic run in fifty ended in another state."}, "notes": ["The moments are spins alone, and a site's is that within a sphere whose radius is about 0.4 of its atom's shortest bond.", "A label such as Ni1 counts that element's sites, in the structure's order.", "Moments that are too large can reverse the polarisation's sign, as they do in iron.", "r²SCAN puts the magnetic metals Cr, Fe and Co too low in energy beside many of their compounds, so one that has been made can seem unstable, most of all where that element is among its competing phases.", "In our tests r²SCAN made most magnetic metals' net moments too large, a few by over half. A weak moment can be several times too large, and even a large one may not be real."], "caution": "Some of these results are doubtful; see the notes after them.", "structure": {"cell": {"a": 5.063, "c": 4.107}, "sites": [["Cr", "1a", 0, 0, 0], ["Ni", "3j", 0.502, 0.498, 0], ["Ni", "3k", 0.8278, 0.1722, 0.5], ["Rh", "1d", "1/3", "2/3", 0.5]], "relaxed_in": "r²SCAN", "starting_structure": "a calculated one from the Alexandria database"}, "values": {"magnetic_order": "ferromagnetic", "kind_of_order_is_decided_in_this_method": true, "net_moment_μB_per_formula_unit": 8.67, "magnetisation_T": 1.11, "site_moments_μB": {"Cr": 2.85, "Ni1": 0.86, "Ni2": 0.82, "Rh": 1.02}, "spin_polarisation_at_fermi_level_percent": -22, "list_of_orders": [{"order": "parallel spins", "energy_meV_per_magnetic_atom": 0}, {"order": "spins opposed in half of the Cr–Rh pairs at 3.57 Å, none of the Rh–Rh pairs at 4.11 Å and none of the Cr–Cr pairs at 5.06 Å (0.8 μB on Rh)", "energy_meV_per_magnetic_atom": 21}, {"order": "spins opposed in half of the Cr–Rh pairs at 3.57 Å, none of the Rh–Rh pairs at 4.11 Å and 2/3 of the Cr–Cr pairs at 5.06 Å (0.8 μB on Rh)", "energy_meV_per_magnetic_atom": 30}]}, "ground_state": {"method": "r²SCAN", "program": "dft", "energy_above_hull_meV_per_atom": 73}, "notes_on_the_results": {"notes": ["By their coarse meshes of k-points, the list's energies can be several meV off.", "The polarisation is averaged over about 0.1 eV, and is negative since it favours the minority spin.", "This is the lowest state found from ten collinear starts. The list's distances and energies, per Cr or Ni atom, are from rougher runs with fewer k-points, on the structure relaxed from parallel spins. An order that turns over less often, as with two layers up and two down, or unevenly, as with one spin in four, lies closer to parallel spins, at +18.9 meV per Cr or Ni atom with the full k-points, but isn't counted as the best other state. At least one more order whose period is longer than the shortest in its direction lies closer too, and isn't counted either. The list leaves out further states, from +38 up.", "The ground state leaves out spin–orbit coupling, which is strong on Rh, and can change or remove the moments, and with them the order and any gap."]}}